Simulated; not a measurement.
{"formula": "C4H12F2Ga2N2O8P2", "space_group": "P-1", "property": "electric field gradients and quadrupole couplings", "method": {"name": "r²SCAN+rVV10", "program": "dft", "known_error": "In our tests on 74 crystals, 83 quadrupole couplings of various elements lay typically 10% from the measured ones, and within 25% four times in five, though small ones can be far off."}, "notes": ["The gradients are for atoms at rest. Vzz is the tensor's principal value of largest size. A coupling is the size of eQVzz/h, for the isotope's tabulated quadrupole moment Q (Stone, IAEA, INDC(NDS)-0833, 2021). A site's number counts its element's sites in the structure's order.", "Our tests had no ²H, and no ¹⁴N in a molecule. Where water or a CH₃, NH₃ or NH₄ group turns, a measured coupling is an average, and can be far smaller.", "The remaining notes are on the crystal's structure and ground state.", "The gap in r²SCAN+rVV10 is typically 20 to 30% too narrow, by our tests."], "caution": "Some of these results are doubtful; see the notes after them.", "values": {"sites": {"N": {"Vzz_1e21_V_per_m2": -2.14, "asymmetry": 0.89, "isotope": "14N", "quadrupole_coupling_size_MHz": 1.06, "highest_NQR_line_MHz": 1.03}, "H1": {"Vzz_1e21_V_per_m2": 2.69, "asymmetry": 0.02, "isotope": "2H", "quadrupole_coupling_size_MHz": 0.186, "highest_NQR_line_MHz": 0.141}, "H2": {"Vzz_1e21_V_per_m2": 2.69, "asymmetry": 0.06, "isotope": "2H", "quadrupole_coupling_size_MHz": 0.186, "highest_NQR_line_MHz": 0.142}, "H3": {"Vzz_1e21_V_per_m2": 2.76, "asymmetry": 0.07, "isotope": "2H", "quadrupole_coupling_size_MHz": 0.191, "highest_NQR_line_MHz": 0.146}, "H4": {"Vzz_1e21_V_per_m2": 2.65, "asymmetry": 0.08, "isotope": "2H", "quadrupole_coupling_size_MHz": 0.183, "highest_NQR_line_MHz": 0.141}, "H5": {"Vzz_1e21_V_per_m2": 2.54, "asymmetry": 0.04, "isotope": "2H", "quadrupole_coupling_size_MHz": 0.176, "highest_NQR_line_MHz": 0.134}, "H6": {"Vzz_1e21_V_per_m2": 2.74, "asymmetry": 0.06, "isotope": "2H", "quadrupole_coupling_size_MHz": 0.19, "highest_NQR_line_MHz": 0.145}, "Ga": {"Vzz_1e21_V_per_m2": -2.37, "asymmetry": 0.53, "Vzz_axis": "towards a neighbouring F", "isotope": "69Ga", "quadrupole_coupling_size_MHz": 9.79, "highest_NQR_line_MHz": 5.12}, "C1": {"Vzz_1e21_V_per_m2": 3.9, "asymmetry": 0.42}, "C2": {"Vzz_1e21_V_per_m2": 3.67, "asymmetry": 0.31}, "P": {"Vzz_1e21_V_per_m2": -1.02, "asymmetry": 0.43}, "O1": {"Vzz_1e21_V_per_m2": 10.6, "asymmetry": 0.48, "isotope": "17O", "quadrupole_coupling_size_MHz": 6.56, "highest_NQR_line_MHz": 1.89}, "O2": {"Vzz_1e21_V_per_m2": 10.0, "asymmetry": 0.63, "isotope": "17O", "quadrupole_coupling_size_MHz": 6.21, "highest_NQR_line_MHz": 1.75}, "O3": {"Vzz_1e21_V_per_m2": 9.14, "asymmetry": 0.15, "isotope": "17O", "quadrupole_coupling_size_MHz": 5.66, "highest_NQR_line_MHz": 1.69}, "O4": {"Vzz_1e21_V_per_m2": 10.1, "asymmetry": 0.29, "isotope": "17O", "quadrupole_coupling_size_MHz": 6.28, "highest_NQR_line_MHz": 1.85}, "F": {"Vzz_1e21_V_per_m2": 11.1, "asymmetry": 0.35}}}, "structure": {"cell": {"a": 5.037, "b": 6.295, "c": 8.88, "alpha": 77.1, "beta": 79.74, "gamma": 89.31}, "sites": [["N", "2i", 0.1438, 0.4997, 0.3458], ["H", "2i", -0.0072, 0.4652, 0.2889], ["H", "2i", 0.07, 0.8358, 0.2949], ["H", "2i", 0.1974, 0.1664, 0.438], ["H", "2i", 0.2627, 0.7487, 0.4449], ["H", "2i", 0.3235, 0.5154, 0.2656], ["H", "2i", 0.3396, 0.3477, 0.5295], ["Ga", "2i", 0.3335, 0.8061, 0.8571], ["C", "2i", 0.0897, 0.7087, 0.3972], ["C", "2i", 0.1642, 0.3148, 0.4809], ["P", "2i", 0.2383, 0.2746, 0.9371], ["O", "2i", 0.0712, 0.7531, 0.0378], ["O", "2i", 0.3183, 0.2558, 0.0994], ["O", "2i", 0.3165, 0.5002, 0.8265], ["O", "2i", 0.381, 0.111, 0.8499], ["F", "2i", 0.2653, 0.8763, 0.6593]], "relaxed_in": "r²SCAN+rVV10", "starting_structure": "a measured one from the Crystallography Open Database"}, "ground_state": {"method": "r²SCAN+rVV10", "program": "dft", "energy_above_hull_meV_per_atom": 65, "magnetic_order": "none"}, "notes_on_the_results": {"notes": ["By Löwdin's projections, Ga's p orbital along the axis of Vzz holds 0.37 electrons, and the two across it 0.41 each on average. These counts move charge from anions to cations, so they compare only between sites with like neighbours, and to about 0.03 electron. In our tests an imbalance of under 0.2 electron followed the gradient poorly.", "Where the asymmetry is near 1, Vzz's sign and axis say little."]}, "run_times": {"this_property": ["r²SCAN+rVV10 single point with electric field gradients (32 atoms, 160 k-points): 12 s on 16 vCPUs (AMD EPYC).", "r²SCAN+rVV10 single point (32 atoms, 160 k-points): 24 s on 16 vCPUs (AMD EPYC).", "Together these used 9.6 vCPU-minutes."]}}